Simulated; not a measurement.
{"formula": "LiSi2B", "space_group": "P4_2/nmc", "property": "surface energy and band edges", "of": {"face": "(1 0 1)", "termination": "Li, with 2 Si at 0.22 Å beneath it as cut"}, "method": {"name": "r²SCAN on a slab, with HSE06 for the band edges that are marked so", "program": "dft", "known_error": "In our tests on ten faces, ionisation energies were on average 0.4 eV off in HSE06 and 0.8 in r²SCAN, and up to 1.1 and 1.7 too low (MgO), and seven faces' affinities 0.3 and 0.4 eV off on average, and up to 0.9 and 1.2; the surface energy is untested."}, "notes": ["The band edges given are the crystal's own.", "Broken Si–B and Si–Si bonds may be left dangling, and a face that rebonds can have a far lower energy and other band edges.", "The surface stress is rough: in our test on one face of a metal, it went from 0.8 to 1.9 N/m with the mesh and the thickness.", "The cut breaks 26.3 Li–Si (2.58 to 2.80 Å), 5.3 Li–B (2.33 Å), 5.3 Si–B (2.07 Å) and 2.6 Si–Si (2.45 Å) bonds per nm², for the two new faces together.", "The slab is bare and stoichiometric. A learned potential (PET-OMat) chose its cut and starting positions, from which r²SCAN relaxed it, with its middle held. A reconstruction may have been missed.", "The remaining notes are on the crystal's structure and ground state.", "The gap in r²SCAN is typically 20 to 30% too narrow, by our tests."], "caution": "Some of these results are doubtful; see the notes after them.", "structure": {"origin_choice": 2, "cell": {"a": 6.821, "c": 8.825}, "sites": [["Li", "8g", 0.25, 0.5037, 0.077], ["Si", "8g", 0.25, 0.0692, 0.3639], ["Si", "8g", 0.25, 0.5668, 0.6203], ["B", "8f", 0.5083, 0.4917, 0.25]], "relaxed_in": "r²SCAN", "starting_structure": "a calculated one from the Materials Project", "slab": {"atoms": 96, "thickness_A": 16.2, "surface_cell": {"a": 6.82, "b": 11.15, "gamma": 90.0}}}, "values": {"surface_energy_J_per_m2": 1.54, "ionisation_energy_eV": 3.96, "electron_affinity_eV": 2.66, "ionisation_energy_hse06_eV": 4.15, "electron_affinity_hse06_eV": 2.56, "work_function_eV": 3.85, "gap_at_face_eV": 0.0, "tensile_surface_stress_averaged_over_directions_N_per_m": -0.3, "outer_atoms_move_out_from_slab_middle_A": {"Li": 0.04}}, "ground_state": {"method": "r²SCAN", "program": "dft", "energy_above_hull_meV_per_atom": 5, "magnetic_order": "none"}, "notes_on_the_results": {"notes": ["The face has states of its own at the Fermi level. Moments or a larger reconstruction could open a gap and lower the energy.", "HSE06 was run on a mesh that is coarse for a slab with no gap, so its band edges are less sure."]}, "run_times": {"this_property": ["The learned potential PET-OMat, first guess at the structure, which DFT may not use (32 atoms): 7 s on 4 vCPUs (Intel Xeon).", "The learned potential PET-OMat, screening and relaxations of candidate slabs, 4 runs: from 2.4 min (at most 128 atoms, 1 face) to 8.2 min (at most 128 atoms, 11 faces) on 16 vCPUs (AMD EPYC), summing to 19 min.", "r²SCAN relaxation in a fixed cell, 9 runs (cell with vacuum): from 21 s (64 atoms, 9 k-points, 10 steps) to 83 s (96 atoms, 30 k-points, 6 steps) on 16 vCPUs, summing to 7.3 min.", "r²SCAN single point, 14 runs: from 8 s (64 atoms, 9 k-points, cell with vacuum) to 2.0 min (96 atoms, 56 k-points, cell with vacuum) on 16 vCPUs, summing to 9.2 min.", "r²SCAN single point (32 atoms, 36 k-points): 12 s on 4 vCPUs (AMD EPYC).", "HSE06 single point with band energies (32 atoms, 32 k-points, bands at 3 k-points): 36 s on 16 vCPUs (AMD EPYC).", "r²SCAN single point with band energies, 2 runs (32 atoms, bands at 1 k-point): 8 s (3×3×3 k-mesh) and 9 s (32 k-points) on 4 vCPUs (AMD EPYC).", "HSE06 single point, 3 runs (64 atoms, cell with vacuum): from 54 s (9 k-points) to 3.4 min (6 k-points) on 16 vCPUs (AMD EPYC), summing to 5.7 min.", "Together these used 11 vCPU-hours.", "These runs were for 3 cuts of its faces together."]}}